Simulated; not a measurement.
{"film": "amorphous In–Ga–Zn oxide (In:Ga:Zn = 5:1:3)", "defect": "one added H", "method": "Plane-wave PAW DFT in VASP 6.6.1, with the potentials In_d, Ga_d_GW, Zn, O and H, at 450 eV, in a periodic amorphous cell of about 72 metal atoms, made self-consistent at the one k-point (¼, ¼, ¼). Each run begins with a rough one in PBEsol, which in a charged cell gives a BRMIX warning, as it starts from neutral atoms. Every run is a single point at a structure that r²SCAN relaxed in our DFT code, in a cell that a learned potential had quenched. A defect's structure is a minimum from a search about one site. It needn't be the lowest there, nor its charge the stable one. The cell has one defect for about 100 O, and a uniform background cancels any charge. Its O are matched to the perfect film's by the least movement, which also names any vacant site, and a distance from the defect is from the nearest of that site and its H. r²SCAN and LAK are meta-GGAs, and HSE06 is a screened hybrid. A shift is a core electron's binding energy, as XPS sees it, less its element's mean in the perfect cell. An initial-state shift has no hole, and is that of the depth of r²SCAN's 1s level, for the metals too. A shift with the hole comes from the cost in total energy of taking an electron from one atom's O 1s, In 3d, Ga 2p or Zn 2p shell and out of the cell, while the valence electrons relax, without spin, and the atoms and the other core electrons are held. That cost less the 1s level's depth is set against its mean over eight O, or two atoms of that metal, drawn at random from the perfect cell, and the difference is added to the initial-state shift. A defect's cell is aligned with the perfect one on the levels of the half of the atoms that lie furthest from the defect. The atoms described are any hydroxyl's O, the nearest metal to any H on metal and, where electrons are trapped, the nearby metal or pair of metals whose spheres gain most s electrons in r²SCAN. Beside an H, those must also match the metals that hold the electrons in our DFT code. If that leaves no O or no metal, the most changed one is added, which is that within 4 Å whose 1s level the defect moves most, up or down. In, Ga and Zn count as bonded to O within 2.65, 2.35 and 2.5 Å, and to H within 2.45, 2.2 and 2.25, and H to O within 1.3.", "film's_making": "The film is modelled by 6 cubic, periodic and stoichiometric cells of 168 atoms, with no surface and no hydrogen of their own. A learned potential cooled each from a melt, at 10 K/ps from 1,900 to 700 K, at no pressure. 2 more of this film's cells were dropped for beginning to crystallise. r²SCAN relaxed the cells to zero pressure, though a cube keeps a shear stress of about 1 GPa, and aged them: it put a vacancy (neutral, and +2) or a proton at each O, or a hydride beside each metal atom, relaxed, undid that and relaxed again, and kept any form that was over 0.04 eV lower with no O–O or metal–metal bond. A wider search can still find lower ones. A sputtered or ALD film isn't made so, and its structure may differ.", "known_errors": "An initial-state shift can have the wrong sign beside a defect: in our first 450 or so defects, r²SCAN's hole added 0.4 to 1.0 eV at a hydroxyl, and took 0.3 to 1.0 eV from a metal with trapped electrons, 0.2 ± 0.1 from a hydride's metal and 0.1 ± 0.2 from an O beside a vacancy. Beside a charged defect that was alone, with no free carriers, the shifts would be roughly 0.2 eV higher for each positive charge and lower for each negative one, which can be 100% of them, and that isn't added. The few drawn atoms leave the zero of the shifts with a hole unsure by about 0.04 eV, or 8% of a shift of 0.5 eV. In five defects' cells, a cutoff of 600 eV or four k-points moved r²SCAN's shifts by at most 0.01 eV, or 2% of their mean size. Between gases, such shifts were within about 5% of those of PySCF with all electrons, though each metal had only two or three gases. No larger cell was tried, and no second code has repeated a film.", "lab_check": "Against hydroxyls' measured O 1s shifts in eight crystalline hydroxides and oxyhydroxides, r²SCAN's were 14% (0.16 eV) off on average, mostly too small, which passes our bar of 25%. LAK's and HSE06's were 12% off. In amorphous InGaZnO₄, ZnGa₂O₄ and ZnAl₂O₄, seven separations of O 1s from a metal's line, less the same in that metal's own oxide, were 92% (0.23 eV) off in r²SCAN, which misses that bar, though the sources themselves scatter by 0.1 to 0.3 eV. The shifts of metal–metal bonds in GaSe and InSe had the right sign and were 33% too small, but are too few for a test. No shift at a vacancy or a hydride was checked.", "series": "XPS shifts: added H atoms in amorphous In–Ga–Zn oxide (In:Ga:Zn = 5:1:3)", "cell": {"name": "cell 4, site 84", "atoms_with_no_defect": "In40 Ga8 Zn24 O96", "side_Å": 13.02, "film's_density_g/cm³": 6.31}, "charge": "−1", "hydrogen_is": "a hydroxyl", "atoms_within_4_Å_of_the_defect_or_described_below,_by_their_numbers_in_this_cell,_xyz_in_Å": "H 168: 0.00 0.00 0.00; O 150: 0.81 -0.04 0.54; Zn 70: -2.32 0.04 0.41; Zn 65: 2.35 -0.18 -0.67; In 9: 0.60 1.56 1.89; O 155: -1.49 1.62 1.34; O 126: -1.69 -0.81 2.09; In 12: -0.25 -2.21 1.82; O 135: 0.56 -2.93 0.06; O 125: -0.88 2.67 -1.11; O 130: -0.87 -0.53 -3.06; In 34: -2.43 -1.48 -1.75; In 24: -1.47 1.48 -2.66; O 84: 2.20 -1.50 -2.10; O 74: 1.13 3.21 0.66; O 145: 2.74 1.52 -1.57; In 35: 1.14 3.04 -1.40; Zn 68: 0.48 -1.97 -3.00; O 98: 3.36 -1.37 0.57; O 86: 1.13 -1.50 3.22; Zn 54: 2.52 -2.91 -0.60; O 134: 0.54 2.11 -3.27", "about_this_form": ["In r²SCAN this form's highest filled level lies over the conduction edge or within 0.3 eV of it, so in a larger cell the band may take its electrons.", "Its H is bonded as at charge +1, and metals nearby trap the two further electrons. Except in Ga-rich films with no In, such forms nearly always lie over their site's form at +1 in HSE06, even with the Fermi level at the conduction edge.", "The film doesn't go back once this defect is undone, so its changes include a lasting rearrangement."], "atoms": [{"line": "O 1s of atom 150", "is": "a hydroxyl's O", "neighbours_(and_how_many_O_each_metal_has)": "Zn at 1.96 Å (4 O), In at 2.10 Å (5 O); H at 0.975 Å", "from_the_defect_Å": 0.97, "in_the_perfect_film": "Zn at 1.94 Å (4 O), Zn at 2.04 Å (5 O), In at 2.08 Å (5 O), In at 2.37 Å (5 O)", "moved_from_there_Å": 0.16, "initial-state_shift_in_r²SCAN_eV": 1.42, "of_which_the_change_from_the_perfect_film_eV": 1.09, "shift_with_the_hole_eV": {"r²SCAN": 2.03, "LAK": 2.14, "HSE06": 2.07}}, {"line": "In 3d of atom 34", "is": "a metal with a share of the trapped electrons", "neighbours": "O at 2.17, 2.23, 2.24 and 2.25 Å; nearest metal Zn at 2.64 Å", "from_the_defect_Å": 3.34, "in_the_perfect_film": "O at 2.04, 2.12, 2.19, 2.23, 2.40 and 2.48 Å; nearest metal Zn at 2.96 Å", "moved_from_there_Å": 0.61, "s_electrons_gained_in_r²SCAN": 0.13, "initial-state_shift_in_r²SCAN_eV": 0.22, "of_which_the_change_from_the_perfect_film_eV": 0.01, "shift_with_the_hole_eV": {"r²SCAN": -0.35, "LAK": -0.37, "HSE06": -0.44}}, {"line": "Zn 2p of atom 70", "is": "a metal with a share of the trapped electrons", "neighbours": "O at 1.98, 2.02 and 2.09 Å; nearest metal In at 2.64 Å", "from_the_defect_Å": 2.36, "in_the_perfect_film": "O at 1.98, 2.00, 2.04, 2.07 and 2.08 Å; nearest metal In at 2.95 Å", "moved_from_there_Å": 1.44, "s_electrons_gained_in_r²SCAN": 0.09, "initial-state_shift_in_r²SCAN_eV": 0.75, "of_which_the_change_from_the_perfect_film_eV": 1.06, "shift_with_the_hole_eV": {"r²SCAN": -0.04, "LAK": -0.11, "HSE06": -0.15}}], "other_atoms_within_4_Å": {"columns": "the atom (and its neighbours), its distance from the defect in Å, its initial-state shift in r²SCAN, and the change in that from the perfect film, in eV", "rows": ["Zn 65 (4 O) 2.45 0.36 0.14", "In 9 (5 O) 2.52 0.38 0.21", "O 155 (In3Zn) 2.58 -0.10 0.11", "O 126 (InZn2, was In2Zn2) 2.81 -0.38 -0.40", "In 12 (4 O, was 5 O) 2.88 0.05 -0.34", "O 135 (InGaZn, was InGaZn2) 2.99 0.27 -0.38", "O 125 (In3, was In3Zn) 3.02 -0.56 -0.27", "O 130 (In2Zn2) 3.23 -0.25 -0.36", "In 24 (5 O, was 6 O) 3.38 0.11 0.37", "O 84 (InZn3, was In2Zn2) 3.39 0.02 -0.04", "O 74 (In2GaZn) 3.46 0.35 0.16", "O 145 (In3Zn) 3.51 0.81 0.33", "In 35 (5 O) 3.54 0.18 -0.01", "Zn 68 (4 O) 3.62 -0.10 -0.75", "O 98 (Zn4) 3.67 0.47 -0.09", "O 86 (InGaZn) 3.73 0.49 -0.19", "Zn 54 (5 O, was 4 O) 3.89 0.06 -0.17", "O 134 (In4) 3.93 0.10 0.12"]}, "initial-state_shifts_in_r²SCAN_of_the_cell's_95_O_other_than_a_hydroxyl's": {"mean_change_from_the_perfect_film_of_the_11_within_4_Å_eV": -0.09, "greatest_eV": {"here": 0.86, "at_the_same_sites_in_the_perfect_film": 0.92}, "number_over_+0.8_eV": {"here": 2, "at_the_same_sites_in_the_perfect_film": 1}}, "rough_addition_to_the_shifts_beside_the_defect_if_it_were_alone,_with_no_background_or_free_carriers,_as_a_point_charge_in_the_film's_calculated_static_permittivity_eV": -0.18, "mean_seconds_for_one_hole_on_16_vCPUs,_with_the_last_two_starting_from_r²SCAN's_orbitals": {"the start in PBEsol": 358, "r²SCAN": 407, "LAK": 555, "HSE06": 2757}, "run_times": ["r²SCAN ground state, with core levels and field gradients, in VASP, 2 runs (168 to 169 atoms): 565 to 646 s each on 16 vCPUs (AMD EPYC, Intel Xeon).", "single points with a core hole in r²SCAN, then LAK, then HSE06, in VASP, 3 runs (169 atoms): 3,595 to 4,887 s each on 16 vCPUs (AMD EPYC, Intel Xeon).", "LAK ground state, with core levels and field gradients, in VASP (169 atoms): 1,007 s on 16 vCPUs (AMD EPYC).", "HSE06 ground state, with core levels and field gradients, in VASP (169 atoms): 3,043 s on 16 vCPUs (AMD EPYC)."]}